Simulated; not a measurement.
{"formula": "CsPaMoO6", "space_group": "Imma", "property": "band gap", "method": {"name": "HSE06, without phonons or spin–orbit coupling, but for the values that name the coupling", "program": "dft", "known_error": "In our three tests on gaps that end in an empty f level, HSE06 without spin–orbit coupling lay 0 to 1.1 eV above the measured optical gap."}, "notes": ["The change that spin–orbit coupling makes to the gap is from HSE06 made self-consistent with it.", "Coordinates of k are in the reciprocal axes of the conventional cell.", "The remaining notes are on the crystal's structure and ground state.", "Few compounds of Pa have been made, so a missing competing phase is likelier than usual."], "structure": {"cell": {"a": 7.445, "b": 7.907, "c": 10.846}, "sites": [["Cs", "4e", 0, 0.25, 0.6118], ["Pa", "4a", 0, 0, 0], ["Mo", "4c", 0.25, 0.25, 0.25], ["O", "4e", 0, 0.25, 0.292], ["O", "4e", 0, 0.25, 0.9229], ["O", "16j", 0.2076, 0.0791, 0.1299]], "relaxed_in": "r²SCAN", "starting_structure": "a calculated one from the Alexandria database"}, "values": {"band_gap_eV": 2.65, "gap_type": "indirect, but nearly direct", "valence_top_at": "zone-boundary point k = (0, 0.5, 0.5)", "conduction_bottom_at": "zone-boundary point k = (0, 0, 1)", "least_direct_gap_eV": 2.67, "least_direct_gap_at": "zone-boundary point k = (0, 0, 1)", "band_gap_with_spin_orbit_eV": 2.51, "gap_type_with_spin_orbit": "direct, or nearly so", "least_direct_gap_with_spin_orbit_eV": 2.51}, "ground_state": {"method": "r²SCAN", "program": "dft", "energy_above_hull_meV_per_atom": 78, "band_gap_eV": 1.75, "band_gap_with_spin_orbit_eV": 1.59, "magnetic_order": "none"}, "run_times": {"this_property": ["HSE06 single point with band energies, 2 runs (18 atoms): 34 s (16 k-points, bands at 2 k-points) and 1.8 min (3×3×3 k-mesh, bands at 7 k-points) on 16 vCPUs (Intel Xeon).", "HSE06+SOC single point with band energies (18 atoms, 16 k-points, bands at 2 k-points): 2.9 min on 32 vCPUs (Intel Xeon).", "Together these used 2.2 vCPU-hours."]}}